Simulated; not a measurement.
{"formula": "C18H42O2OsP2", "space_group": "P-1", "property": "spin–orbit splittings at the band edges", "method": {"name": "r²SCAN with spin–orbit coupling", "program": "dft", "known_error": "In our tests on 11 semiconductors with no atom heavier than tellurium, r²SCAN's split-off energies were typically 5% under the measured ones (in Carrier and Wei, arXiv:cond-mat/0403409), while its gaps are usually too narrow, and its spin splittings have had only one test against measurement (Sakano et al., arXiv:1205.3005)."}, "notes": ["The bands, and so the gap, were made self-consistent with spin–orbit coupling, with no atom moved.", "The crystal has an inversion, which with time reversal keeps every level twofold, so no band's spins are split.", "Coordinates of k are in the reciprocal axes of the conventional cell.", "The remaining notes are on the crystal's structure and ground state.", "In a crystal of molecules, the gap in r²SCAN+rVV10 was typically 35 to 45% narrower than by G₀W₀ in our tests.", "With spin–orbit coupling a gap in r²SCAN+rVV10 is usually too narrow, so it needn't be nearer the real one than the gap without."], "structure": {"cell": {"a": 7.666, "b": 7.69, "c": 9.132, "alpha": 98.45, "beta": 91.36, "gamma": 100.7}, "sites": [["Os", "1a", 0, 0, 0], ["H", "2i", 0.0623, 0.4363, 0.4006], ["H", "2i", 0.0748, 0.7451, 0.4492], ["H", "2i", 0.0965, 0.0155, 0.641], ["H", "2i", 0.1337, 0.5781, 0.1802], ["H", "2i", 0.1219, 0.5758, 0.9292], ["H", "2i", 0.1572, 0.4351, 0.666], ["H", "2i", 0.1734, 0.1655, 0.4485], ["H", "2i", 0.2428, 0.4026, 0.1054], ["H", "2i", 0.267, 0.8995, 0.426], ["H", "2i", 0.2806, 0.1579, 0.2791], ["H", "2i", 0.2846, 0.712, 0.5108], ["H", "2i", 0.319, 0.407, 0.7948], ["H", "2i", 0.3354, 0.5549, 0.2645], ["H", "2i", 0.354, 0.3371, 0.4266], ["H", "2i", 0.3374, 0.8421, 0.0477], ["H", "2i", 0.374, 0.5678, 0.6754], ["H", "2i", 0.3602, 0.1083, 0.8231], ["H", "2i", 0.4106, 0.1371, 0.6386], ["H", "2i", 0.435, 0.6496, 0.0117], ["H", "2i", 0.4693, 0.956, 0.7131], ["H", "2i", 0.4798, 0.8178, 0.8992], ["C", "2i", 0.1128, 0.3558, 0.3079], ["C", "2i", 0.1882, 0.9235, 0.6524], ["C", "2i", 0.2105, 0.4803, 0.2081], ["C", "2i", 0.216, 0.6465, 0.8592], ["C", "2i", 0.2034, 0.8129, 0.5019], ["C", "2i", 0.2369, 0.2471, 0.3694], ["C", "2i", 0.2687, 0.5069, 0.7409], ["C", "2i", 0.3675, 0.038, 0.7113], ["C", "2i", 0.3762, 0.7463, 0.9601], ["P", "2i", 0.0803, 0.798, 0.7945], ["O", "2i", 0.0063, 0.1658, 0.8879]], "relaxed_in": "r²SCAN+rVV10", "starting_structure": "a measured one from the Crystallography Open Database"}, "values": {"r²SCAN_gap_without_the_coupling_eV": 2.44, "r²SCAN_gap_with_the_coupling_eV": 2.28, "valence_top_at": "zone-boundary point k = (0.5, 0, −0.5)", "conduction_bottom_at": "zone-boundary point k = (0.5, −0.5, 0)", "valence_spin_splitting_meV": 0, "valence_spin_splitting_coefficient_α_eV_Å": 0, "conduction_spin_splitting_meV": 0, "conduction_spin_splitting_coefficient_α_eV_Å": 0}, "ground_state": {"method": "r²SCAN+rVV10", "program": "dft", "energy_above_hull_meV_per_atom": 116, "magnetic_order": "none"}, "notes_on_the_results": {"notes": ["Without the coupling, neither edge is a threefold level that lies clear of the other bands, so no split-off energy is given."]}, "run_times": {"this_property": ["r²SCAN single point, 2 runs (65 atoms): 6 s (3×3×3 k-mesh) and 33 s (80 k-points) on 16 vCPUs.", "r²SCAN single point with band energies, 2 runs (65 atoms, 3×3×3 k-mesh): 26 s (bands at 53 k-points) and 29 s (bands at 108 k-points) on 16 vCPUs (Intel Xeon).", "r²SCAN+SOC single point with band energies (65 atoms, 3×3×3 k-mesh, with a search for the band edges over many further k-points): 15 s on 16 vCPUs (AMD EPYC).", "Together these used 29 vCPU-minutes."]}}